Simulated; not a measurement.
{"formula": "AlAs", "crystal": "AlAs", "space_group": "F-43m", "property": "how much a point defect lowers the lattice thermal conductivity", "of": {"defect": "H between the atoms", "charge": 1, "unpaired_electrons": 0, "masses_amu": {"H": 1.0}, "1e20_per_cm3_as_percent_of_the_atoms": 0.23}, "series": ["Defects between the atoms in AlAs, at a charge of +1, as scatterers of heat", "H between the atoms in AlAs, at each charge, as a scatterer of heat", "H between the atoms in different crystals, at a charge of +1, as a scatterer of heat"], "method": {"programs": "VASP 6.6.1 for the forces, phono3py 4.13 for three-phonon scattering and the Boltzmann equation, FourPhonon 1.3 for four-phonon scattering, and our own scripts for the sum over the three lowest branches, isotope scattering (by Tamura's formula), relaxations, force constants and T-matrix", "steps": ["The defect's spin and starting structure were taken from a separate search of ours in VASP, among several structures. By that search's energies in r²SCAN, set against HSE06's band edges, this is its stable charge for Fermi levels from 0 to 1.03 eV above the valence-band top, in a gap of 2.09 eV.", "It was relaxed in r²SCAN in supercells of 64 and 216 sites, and from r²SCAN's structure in HSE06 and in PBEsol in 64, each at that method's own lattice constants, in a uniform background charge. Since one k-point can distort a defect in the small supercell, r²SCAN relaxed it there with 4 symmetric ones, and the force that one alone then leaves was taken out of the other two methods' relaxations. Its distances and stretching constants are given for the large supercell in r²SCAN, and for the small one in the other two.", "In each of those, force constants were calculated for the guest and its first neighbours, and for any far-moved or spin-bearing atoms and their neighbours, by moves of ±0.02 Å, with symmetry used for equivalent atoms. In r²SCAN's small supercell that was done for the nearest 17 atoms, out to about the second neighbours, and every method takes the outer ones' part from there. HSE06 and PBEsol take the change from the small supercell to the large one from r²SCAN. Further out, to about 11 Å, the change in the force constants comes from the defect's strain and the pure crystal's third-order constants.", "Each phonon's rate of scattering is the T-matrix's, which holds to all orders for one defect in an endless crystal (after Mingo and others, 2010). It's averaged over the defect's orientations, multiplied by the concentration, and added to the phonon's other rates. A rate that is given for a frequency is a weighted mean over the phonons within about 12% of it, each scaled to it as the fourth power (or within about 20% and as the square, for the pure crystal's). So near a sharp resonance it can be far from the rate at that very frequency. Mass and bonds interfere, so their separate parts don't add up to the whole. A resonance here is a frequency at which one scattering channel's phase shift rises through an odd multiple of π/2, where that channel scatters as strongly as it can. It may be sharp or very broad, and is counted only if the shift goes on by at least 0.1π before it falls back. The shifts are found with the crystal's spectrum smoothed over about 0.2% of its highest frequency, so a resonance that needs a sharper feature of that spectrum, such as a flat band's edge, isn't counted. In 200 tests on coarser grids of frequencies and wavevectors, 96% gave the same result within 3%. In the others the lowest resonance moved by up to 60%, or was found on only one grid.", "The pure crystal was relaxed in each method, at 0 K and with no thermal expansion. HSE06's was relaxed in r²SCAN with the hybrid's change in the forces and stress added, as found in a supercell of 64 atoms.", "Its harmonic force constants come from moving each atom by ±0.02 Å, in r²SCAN in a supercell of 216 atoms. HSE06's and PBEsol's are those, plus the method's own difference from r²SCAN in 64 atoms. Each supercell has one k-point, away from Γ, and a cutoff of 420 eV. The dipoles' long-range part has VASP's Born charges in PBEsol, and the electronic permittivity in r²SCAN from our DFT code. It's multiplied by 0.99 in HSE06 and 0.89 in PBEsol, as fitted to their distant force constants.", "Its third- and fourth-order constants were fitted to the forces in small, randomly shaken supercells, in r²SCAN and in PBEsol. HSE06 has no fit of its own. It takes r²SCAN's, with the third order multiplied by 1.01, the ratio of the two methods' cubic forces in one shaken supercell.", "The conductivity is the lattice's alone, with three-phonon, four-phonon and natural isotope scattering, and is a mean over directions unless one is named. Relaxation times were summed over a mesh of 29,791 wavevectors, except in the three lowest branches, which our own script summed over 6,000 distinct ones that crowd towards Γ. There the three- and four-phonon rates are interpolated, with the three-phonon ones near Γ calculated on meshes two and four times as fine. For longer waves than were calculated, both are taken to fall as the square of the frequency. What the full solution of the Boltzmann equation adds to the relaxation times' result was taken from a mesh of 9,261 wavevectors, and the tunnelling between branches was added."], "known_error": "This method missed our pass mark against measurements at 300 K. For 11 impurities that give few free carriers, r²SCAN's added thermal resistivity is typically off by a factor of 1.6, either way, where the mark was 1.5. The worst three are off by 2.5 to 3, and the conductivity itself typically by 22%. Of 21 pairs of their samples that differ clearly, 15 are in the right order. A twelfth impurity gave no result. No interstitial is in that check. It's much worse for dopants that give free carriers. For five in Si, 3C-SiC and GaN, the measured added resistivity is typically four times r²SCAN's, and can be far more, probably because the carriers' own scattering is left out. So these values aren't those of a crystal with that many free carriers. The change in the force constants is cut off beyond the nearest atoms, in every method alike. Against r²SCAN's own forces for a frozen sound wave, on ten dopants, that put the bonds' part of the scattering off by about 10% in the middle of the acoustic band, and by a typical factor of 1.5 (2.7 at worst) at the lowest frequencies tested, either way. Against published calculations of 12 defects, r²SCAN's added resistivity is within 40% for nine. For three shallow dopants it's about two to four times smaller than theirs, which we haven't explained."}, "results": {"r²SCAN": {"mean_conductivity_at_300_K_without_free_carriers_W_per_m_K": {"pure": 99.9, "1e17 per cm³": 99.5, "1e18 per cm³": 95.6, "1e19 per cm³": 75.0, "1e20 per cm³": 34.9, "1e21 per cm³": 11.2}, "defects_per_cm3_that_lower_it_by": {"a tenth": 2.7e+18, "half": 4.2e+19}, "with_1e20_defects_per_cm3": {"fall_at_300_K_percent": 65, "added_thermal_resistivity_at_300_K_m_K_per_kW": 19, "conductivity_at_300_K_with_part_of_the_scattering_W_per_m_K": {"the change of the bonds alone, as if the guest had no mass": 35.9}, "other_conductivities_W_per_m_K": {"at 200 K": {"pure": 173, "with_defects": 46.5}, "at 400 K": {"pure": 68.4, "with_defects": 28.5}, "at 600 K": {"pure": 39.9, "with_defects": 20.8}, "with boundaries that limit free paths to 20 nm, at 300 K": {"pure": 9.52, "with_defects": 7.25}, "with boundaries that limit free paths to 100 nm, at 300 K": {"pure": 27.6, "with_defects": 15.3}, "with boundaries that limit free paths to 1000 nm, at 300 K": {"pure": 68.7, "with_defects": 25.1}}, "below_which_half_of_the_heat_is_carried_by_relaxation_times_at_300_K": {"frequency_THz": {"pure": 2.5}, "free_path_nm": {"pure": 350}}, "mean_scattering_rates_of_phonons_at_300_K_per_ns": {"0.5 THz": {"by_the_defects": 0.078, "by_their_bonds_alone": 0.076, "in_the_pure_crystal": 1.0}, "1 THz": {"by_the_defects": 2.0, "by_their_bonds_alone": 1.9, "in_the_pure_crystal": 3.3}, "1.5 THz": {"by_the_defects": 36, "by_their_bonds_alone": 26, "in_the_pure_crystal": 4.8}, "2 THz": {"by_the_defects": 140, "by_their_bonds_alone": 140, "in_the_pure_crystal": 7.1}, "3 THz": {"by_the_defects": 58, "by_their_bonds_alone": 57, "in_the_pure_crystal": 18}, "4 THz": {"by_the_defects": 34, "by_their_bonds_alone": 31, "in_the_pure_crystal": 54}}}, "lowest_resonance": {"frequency_THz": 1.9}, "the_guest's_neighbours": [{"to": "1 As", "distance_Å": 1.54, "stretching_constant_eV_per_Å2": 12.6}, {"to": "1 Al", "distance_Å": 1.83, "stretching_constant_eV_per_Å2": 1.5}, {"to": "1 Al", "distance_Å": 3.16, "stretching_constant_eV_per_Å2": 0.2}, {"to": "2 Al", "distance_Å": 3.18, "stretching_constant_eV_per_Å2": 0.2}, {"to": "2 As", "distance_Å": 3.22, "stretching_constant_eV_per_Å2": 0.5}, {"to": "1 As", "distance_Å": 3.24, "stretching_constant_eV_per_Å2": 0.5}], "principal_stiffnesses_against_moving_that_atom_alone_eV_per_Å2": {"H": [0.3, 0.3, 16.5]}}, "HSE06": {"mean_conductivity_at_300_K_without_free_carriers_W_per_m_K": {"pure": 99.6, "1e17 per cm³": 99.0, "1e18 per cm³": 94.5, "1e19 per cm³": 73.1, "1e20 per cm³": 33.4, "1e21 per cm³": 10.2}, "defects_per_cm3_that_lower_it_by": {"a tenth": 2.3e+18, "half": 3.9e+19}, "with_1e20_defects_per_cm3": {"fall_at_300_K_percent": 66, "added_thermal_resistivity_at_300_K_m_K_per_kW": 20, "conductivity_at_300_K_with_part_of_the_scattering_W_per_m_K": {"the change of the bonds alone, as if the guest had no mass": 34.2}, "other_conductivities_W_per_m_K": {"at 200 K": {"pure": 173, "with_defects": 44.0}, "at 400 K": {"pure": 68.3, "with_defects": 27.4}, "at 600 K": {"pure": 40.2, "with_defects": 20.2}, "with boundaries that limit free paths to 20 nm, at 300 K": {"pure": 9.58, "with_defects": 7.26}, "with boundaries that limit free paths to 100 nm, at 300 K": {"pure": 27.6, "with_defects": 15.2}, "with boundaries that limit free paths to 1000 nm, at 300 K": {"pure": 68.2, "with_defects": 24.4}}, "below_which_half_of_the_heat_is_carried_by_relaxation_times_at_300_K": {"frequency_THz": {"pure": 2.5}, "free_path_nm": {"pure": 360}}, "mean_scattering_rates_of_phonons_at_300_K_per_ns": {"0.5 THz": {"by_the_defects": 0.1, "by_their_bonds_alone": 0.099, "in_the_pure_crystal": 1.1}, "1 THz": {"by_the_defects": 2.8, "by_their_bonds_alone": 2.6, "in_the_pure_crystal": 3.3}, "1.5 THz": {"by_the_defects": 64, "by_their_bonds_alone": 44, "in_the_pure_crystal": 4.5}, "2 THz": {"by_the_defects": 120, "by_their_bonds_alone": 140, "in_the_pure_crystal": 7.2}, "3 THz": {"by_the_defects": 57, "by_their_bonds_alone": 56, "in_the_pure_crystal": 19}, "4 THz": {"by_the_defects": 35, "by_their_bonds_alone": 32, "in_the_pure_crystal": 46}}}, "lowest_resonance": {"frequency_THz": 1.8}, "the_guest's_neighbours": [{"to": "1 As", "distance_Å": 1.54, "stretching_constant_eV_per_Å2": 13.5}, {"to": "1 Al", "distance_Å": 1.84, "stretching_constant_eV_per_Å2": 1.2}, {"to": "2 Al", "distance_Å": 3.15, "stretching_constant_eV_per_Å2": 0.1}, {"to": "1 Al", "distance_Å": 3.18, "stretching_constant_eV_per_Å2": 0.0}, {"to": "1 As", "distance_Å": 3.2, "stretching_constant_eV_per_Å2": 0.5}, {"to": "2 As", "distance_Å": 3.24, "stretching_constant_eV_per_Å2": 0.5}], "principal_stiffnesses_against_moving_that_atom_alone_eV_per_Å2": {"H": [0.3, 0.3, 16.9]}}, "PBEsol": {"mean_conductivity_at_300_K_without_free_carriers_W_per_m_K": {"pure": 70.6, "1e17 per cm³": 69.7, "1e18 per cm³": 65.1, "1e19 per cm³": 48.8, "1e20 per cm³": 20.7, "1e21 per cm³": 4.54}, "defects_per_cm3_that_lower_it_by": {"a tenth": 1.4e+18, "half": 3.1e+19}, "with_1e20_defects_per_cm3": {"fall_at_300_K_percent": 71, "added_thermal_resistivity_at_300_K_m_K_per_kW": 34, "conductivity_at_300_K_with_part_of_the_scattering_W_per_m_K": {"the change of the bonds alone, as if the guest had no mass": 20.4}, "other_conductivities_W_per_m_K": {"at 200 K": {"pure": 122, "with_defects": 25.1}, "at 400 K": {"pure": 48.3, "with_defects": 17.4}, "at 600 K": {"pure": 28.2, "with_defects": 12.9}, "with boundaries that limit free paths to 20 nm, at 300 K": {"pure": 8.2, "with_defects": 6.33}, "with boundaries that limit free paths to 100 nm, at 300 K": {"pure": 21.5, "with_defects": 12.5}, "with boundaries that limit free paths to 1000 nm, at 300 K": {"pure": 47.8, "with_defects": 18.1}}, "below_which_half_of_the_heat_is_carried_by_relaxation_times_at_300_K": {"frequency_THz": {"pure": 2.1}, "free_path_nm": {"pure": 310}}, "mean_scattering_rates_of_phonons_at_300_K_per_ns": {"0.5 THz": {"by_the_defects": 750, "by_their_bonds_alone": 280, "in_the_pure_crystal": 1.4}, "1 THz": {"by_the_defects": 94, "by_their_bonds_alone": 70, "in_the_pure_crystal": 3.4}, "1.5 THz": {"by_the_defects": 47, "by_their_bonds_alone": 67, "in_the_pure_crystal": 5.1}, "2 THz": {"by_the_defects": 38, "by_their_bonds_alone": 41, "in_the_pure_crystal": 14}, "3 THz": {"by_the_defects": 47, "by_their_bonds_alone": 45, "in_the_pure_crystal": 35}, "4 THz": {"by_the_defects": 37, "by_their_bonds_alone": 34, "in_the_pure_crystal": 43}}}, "lowest_resonance": {"frequency_THz": 0.52}, "the_guest's_neighbours": [{"to": "1 As", "distance_Å": 1.56, "stretching_constant_eV_per_Å2": 11.7}, {"to": "1 Al", "distance_Å": 1.84, "stretching_constant_eV_per_Å2": 1.6}, {"to": "1 Al", "distance_Å": 3.12, "stretching_constant_eV_per_Å2": 0.1}, {"to": "2 As", "distance_Å": 3.2, "stretching_constant_eV_per_Å2": 0.4}, {"to": "2 Al", "distance_Å": 3.2, "stretching_constant_eV_per_Å2": 0.1}], "principal_stiffnesses_against_moving_that_atom_alone_eV_per_Å2": {"H": [0.2, 0.3, 15.0]}}}, "agreement": "At 300 K, 1e20 of these defects per cm³ lower the mean conductivity by 65% in r²SCAN, 66% in HSE06 and 71% in PBEsol. So the methods roughly agree on the added resistivity, whose largest value is 1.84 times the smallest. The lowest resonance is at 1.9 THz in r²SCAN, 1.8 THz in HSE06 and 0.52 THz in PBEsol.", "structure": {"host": {"cell_in_Å": {"r²SCAN": {"a": 5.677}, "HSE06": {"a": 5.676}, "PBEsol": {"a": 5.682}}, "sites_in_r²SCAN": [["Al", "4a", 0.0, 0.0, 0.0], ["As", "4c", 0.25, 0.25, 0.25]], "starting_structure": "a measured one from the Crystallography Open Database"}, "the_guest's_place_in_r²SCAN_as_fractions_of_the_cell": [0.132, 0.865, 0.865], "nearby_atoms_in_r²SCAN_in_Å_from_the_guest_with_x_along_a_and_y_in_the_plane_of_a_and_b": [["H", 0.0, 0.0, 0.0], ["As", 0.9, -0.88, -0.88], ["Al", -1.04, 1.06, 1.06], ["Al", -0.8, -2.16, -2.16], ["Al", 2.18, -2.16, 0.82], ["Al", 2.18, 0.82, -2.16], ["As", -2.22, -0.68, 2.24], ["As", -2.22, 2.24, -0.68], ["As", 0.7, 2.24, 2.24], ["As", -2.17, -3.5, -0.64], ["As", -2.17, -0.64, -3.49], ["As", 0.66, -3.5, 2.19], ["As", 0.66, 2.19, -3.5], ["As", 3.52, -0.64, 2.19], ["As", 3.52, 2.19, -0.64], ["Al", -3.61, -2.07, 0.75], ["Al", -3.61, 0.75, -2.07], ["Al", -0.73, 3.64, -2.07], ["Al", -0.73, -2.07, 3.63], ["Al", 2.09, 3.63, 0.75], ["Al", 2.09, 0.75, 3.63]]}, "notes": {"on all the methods": ["These values are for this defect alone, spread at random, with no clusters or precipitates. The higher concentrations may be far more than the crystal can dissolve.", "A charged defect comes with free carriers or with other defects that balance its charge, and their own scattering is left out, as is any heat that carriers conduct. For a shallow dopant, the free carriers can scatter more than the dopant does.", "The charge's pull on the ions is included only within the supercell. In 16 tests in r²SCAN, carrying it on to 11 Å by Coulomb's law typically raised the added resistivity by about 10% (from −4 to +21%), so it's probably a little low here, unless other charges screen that pull. The rates at the lowest frequencies typically rose by half, and at most nearly threefold, while some others fell. In 56 more tests it moved the lowest resonance by over 10% in about a tenth, and at most by a factor of two.", "Spin–orbit coupling is left out.", "In r²SCAN, the added resistivity at 1e20 per cm³ changes by 1% without the finest mesh of wavevectors, by relaxation times, and by 0.16% if the second neighbours' own force constants come from the strain alone.", "The pure crystal's own force constants and scattering rates were calculated once beforehand, in 100 core-hours, which the runs below leave out.", "VASP prints its BRMIX warning once in a charged cell's first, rough run, since that starts from neutral atoms' density. That one is harmless."], "on r²SCAN": ["The guest is held so loosely that it would move by 0.48 Å (root mean square) along its softest direction at 300 K, against 0.09 Å in the pure crystal. Harmonic force constants describe that poorly, so these values are rough.", "Left free, it lost some of the symmetry of r²SCAN's structure in the small supercell, but gained under 1 meV by that. The single k-point lacks that symmetry too and is the likely cause, so it was relaxed again with the symmetry held, and that is the structure used."], "on HSE06": ["The guest is held so loosely that it would move by 0.49 Å (root mean square) along its softest direction at 300 K, against 0.09 Å in the pure crystal. Harmonic force constants describe that poorly, so these values are rough.", "Left free, it lost some of the symmetry of r²SCAN's structure in the small supercell, but gained only 3 meV by that. The single k-point lacks that symmetry too and is the likely cause, so it was relaxed again with the symmetry held, and that is the structure used."], "on PBEsol": ["The guest is held so loosely that it would move by 1.76 Å (root mean square) along its softest direction at 300 K, against 0.09 Å in the pure crystal. Harmonic force constants describe that poorly, so these values are rough.", "Left free, it lost some of the symmetry of r²SCAN's structure in the small supercell, but gained under 1 meV by that. The single k-point lacks that symmetry too and is the likely cause, so it was relaxed again with the symmetry held, and that is the structure used."]}, "run_times": ["r²SCAN relaxation in VASP, 3 runs (65 to 217 atoms): 750 to 904 s each on 32 vCPUs (AMD EPYC, Intel Xeon).", "r²SCAN relaxation in VASP (65 atoms): 65 s on 16 vCPUs (AMD EPYC).", "r²SCAN force constants in VASP (65 atoms): 1,839 s on 16 vCPUs (Intel Xeon).", "the change in the force constants, and the supercell's stability, 4 runs: 1 to 2 s each on 4 vCPUs (AMD EPYC, Intel Xeon).", "r²SCAN force constants in VASP, 7 runs (217 atoms): 956 to 1,898 s each on 32 vCPUs (AMD EPYC, Intel Xeon).", "the change in the force constants, matched between the supercells, 3 runs: 2 s each on 4 vCPUs (AMD EPYC, Intel Xeon).", "the T-matrix, and the Boltzmann equation in phono3py, 3 runs: 242 to 291 s each on 16 vCPUs (AMD EPYC, Intel Xeon).", "the scattering's phase shifts, for any resonances, 3 runs: 86 to 89 s each on 16 vCPUs (AMD EPYC).", "HSE06 relaxation in VASP, 2 runs (65 atoms): 786 to 1,400 s each on 16 vCPUs (AMD EPYC, Intel Xeon).", "HSE06 force constants in VASP, 2 runs (65 atoms): 1,492 to 2,285 s each on 16 vCPUs (Intel Xeon).", "PBEsol relaxation in VASP, 2 runs (65 atoms): 123 to 210 s each on 16 vCPUs (AMD EPYC, Intel Xeon).", "PBEsol force constants in VASP (65 atoms): 545 s on 16 vCPUs (AMD EPYC)."]}